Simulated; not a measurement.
{"formula": "OsOF4", "space_group": "P2_1/c", "property": "band gap", "method": {"name": "HSE06, without phonons or spin–orbit coupling, but for the values that name the coupling", "program": "dft"}, "notes": ["If this gap lies between the filled and the empty d levels of Os, excitations within that shell can absorb light far below it.", "The change that spin–orbit coupling makes to the gap is from HSE06 made self-consistent with it.", "Coordinates of k are in the reciprocal axes of the conventional cell."], "values": {"band_gap_eV": 2.56, "gap_type": "direct", "valence_top_at": "Γ", "conduction_bottom_at": "Γ", "least_direct_gap_eV": 2.56, "band_gap_with_spin_orbit_eV": 2.61, "least_direct_gap_with_spin_orbit_eV": 2.61}, "structure": {"cell": {"a": 5.203, "b": 12.421, "c": 5.554, "beta": 117.73}, "sites": [["Os", "4e", 0.0974, 0.145, 0.3198], ["O", "4e", 0.2522, 0.6187, 0.3294], ["F", "4e", 0.025, 0.2104, 0.9498], ["F", "4e", 0.2234, 0.0875, 0.6644], ["F", "4e", 0.2409, 0.0215, 0.234], ["F", "4e", 0.4567, 0.2088, 0.4194]], "relaxed_in": "r²SCAN+rVV10", "starting_structure": "a calculated one from the Materials Project"}, "ground_state": {"method": "r²SCAN+rVV10", "program": "dft", "energy_above_hull_meV_per_atom": 59, "band_gap_eV": 1.01, "band_gap_with_spin_orbit_eV": 1.03, "magnetic_order": "none"}, "notes_on_the_results": {"notes": ["The conduction bands are as low at a point near k = (0.09, 0, −0.46), to within 0.01 eV.", "The remaining notes are on the crystal's structure and ground state.", "The crystal lies 59 meV per atom above another structure of this formula, one built by analogy with a form of WOF₄, in space group C2/m."], "on_the_method": {"known_error": "In our tests on 13 compounds of Ru, Rh or Os without moments, to which it gave under 2.3 eV, HSE06's gap was always wider than the measured one, by 0.35 eV on average."}}, "run_times": {"this_property": ["HSE06 single point with band energies, 2 runs (24 atoms): 20 s (12 k-points, bands at 1 k-point) and 61 s (60 k-points, bands at 7 k-points) on 16 vCPUs (AMD EPYC).", "HSE06+SOC single point with band energies (24 atoms, 12 k-points, bands at 1 k-point): 90 s on 32 vCPUs (AMD EPYC).", "Together these used 70 vCPU-minutes."]}}